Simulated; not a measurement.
{"series": "The ions of Cu(OH)X, in the gas", "what_changes": "the ligand X", "about": "These values are gathered from the members' own records, and the series may have further members that aren't given here. A pair of members is compared in the methods that have both. The methods disagree on it if two put it in opposite orders, each by more than any stated margin, and it's otherwise too close to tell if one is within that margin. Signs are counted likewise. A percentage is null where the mean size is within the margin. Agreement between methods doesn't show that they're right.", "quantities": [{"quantity": "the vertical ionisation energy, in eV", "methods_and_checks": ["Single points in PySCF, in a triple-zeta basis with diffuse functions (quadruple zeta for CCSD(T)), on ωB97X-D3(BJ) structures, with a shared spin–orbit shift and, unless the value is vertical, zero-point energy. A member may never have been made. The check that follows covers only the members that are marked as within it. On 24 measured vertical ionisation energies of transition metals' compounds (d⁰ and d¹⁰ halides and oxides, metallocenes and two carbonyls), ωB97M-V is off by a mean of 0.22 eV (2.3%), which passes the limit of 5% that was set beforehand, as do its trends."], "members": [{"member": "CuCp(OH) (X = Cp)", "ωB97M-V": 8.47, "PBE0-D3(BJ)": 8.28, "r²SCAN-D4": 8.01, "B2GP-PLYP-D3(BJ)": 8.58, "CCSD(T)": 8.49}, {"member": "CuF(OH) (X = F)", "ωB97M-V": 11.36, "PBE0-D3(BJ)": 11.22, "r²SCAN-D4": 11.05, "B2GP-PLYP-D3(BJ)": 11.4, "CCSD(T)": 11.45}, {"member": "CuCl(OH) (X = Cl)", "ωB97M-V": 10.78, "PBE0-D3(BJ)": 10.67, "r²SCAN-D4": 10.43, "B2GP-PLYP-D3(BJ)": 10.17, "CCSD(T)": 10.81}, {"member": "Cu(OH)2 (X = OH, hydroxo)", "note": "In ωB97M-V, Cu(OH)2⁺ at the neutral's structure is a mixture of spins (⟨S²⟩ is 0.86, against 0.00 for a pure singlet), and no energy is corrected for that.", "ωB97M-V": 10.53, "PBE0-D3(BJ)": 10.46, "r²SCAN-D4": 10.32, "B2GP-PLYP-D3(BJ)": 10.01, "CCSD(T)": 10.54}, {"member": "Cu(OH)(Me-amd) (X = Me-amd, N,N'-dimethylacetamidinato)", "ωB97M-V": 7.71, "PBE0-D3(BJ)": 7.56, "r²SCAN-D4": 7.4, "B2GP-PLYP-D3(BJ)": 7.84}, {"member": "Cu(OH)(iPr-amd) (X = iPr-amd, N,N'-diisopropylacetamidinato)", "ωB97M-V": 7.53, "PBE0-D3(BJ)": 7.36, "r²SCAN-D4": 7.21, "B2GP-PLYP-D3(BJ)": 7.64}, {"member": "Cu(OH)(dmap) (X = dmap, 1-dimethylamino-2-propoxo)", "ωB97M-V": 8.53, "PBE0-D3(BJ)": 8.28, "r²SCAN-D4": 7.93, "B2GP-PLYP-D3(BJ)": 8.72}], "agreement": {"margin": 0.05, "all methods": {"on_each_member's_sign": {"agree": 7, "disagree": 0}, "on_each_pair's_order": {"agree": 20, "disagree": 1}}, "PBE0-D3(BJ) against ωB97M-V": {"on_each_member's_sign": {"agree": 7, "disagree": 0}, "on_each_pair's_order": {"agree": 20, "disagree": 0, "too_close_to_tell": 1}, "mean_difference": -0.154, "mean_absolute_difference_as_percent_of_the_mean_size": 1.7, "mean_absolute_difference_in_changes_between_members_as_percent_of_their_mean_size": 3.7}, "r²SCAN-D4 against ωB97M-V": {"on_each_member's_sign": {"agree": 7, "disagree": 0}, "on_each_pair's_order": {"agree": 20, "disagree": 1}, "mean_difference": -0.366, "mean_absolute_difference_as_percent_of_the_mean_size": 3.9, "mean_absolute_difference_in_changes_between_members_as_percent_of_their_mean_size": 7.7}, "B2GP-PLYP-D3(BJ) against ωB97M-V": {"on_each_member's_sign": {"agree": 7, "disagree": 0}, "on_each_pair's_order": {"agree": 21, "disagree": 0}, "mean_difference": -0.0786, "mean_absolute_difference_as_percent_of_the_mean_size": 2.6, "mean_absolute_difference_in_changes_between_members_as_percent_of_their_mean_size": 19.1}, "CCSD(T) against ωB97M-V": {"on_each_member's_sign": {"agree": 4, "disagree": 0}, "on_each_pair's_order": {"agree": 6, "disagree": 0}, "mean_difference": 0.0375, "mean_absolute_difference_as_percent_of_the_mean_size": 0.4, "mean_absolute_difference_in_changes_between_members_as_percent_of_their_mean_size": 2.8}}}, {"quantity": "the adiabatic ionisation energy, in eV", "methods_and_checks": ["Single points in PySCF, in a triple-zeta basis with diffuse functions (quadruple zeta for CCSD(T)), on ωB97X-D3(BJ) structures, with a shared spin–orbit shift and, unless the value is vertical, zero-point energy. A member may never have been made. Each ion has the lowest form that any start reached. Other isomers weren't searched for, and may lie lower. The check that follows covers only the members that are marked as within it. On 23 measured adiabatic ionisation energies of transition metals' compounds (small oxides, carbonyls, Cp compounds and three monofluorides), ωB97M-V is off by a mean of 0.22 eV (2.9%), which passes the limit of 5% that was set beforehand, as do its trends."], "members": [{"member": "CuCp(OH) (X = Cp)", "ωB97M-V": 8.24, "PBE0-D3(BJ)": 8.08, "r²SCAN-D4": 7.81, "B2GP-PLYP-D3(BJ)": 8.33, "CCSD(T)": 8.28}, {"member": "CuF(OH) (X = F)", "note": "In r²SCAN-D4 the adiabatic ionisation energy is above the vertical one, by up to 0.12 eV in electronic energy, which a method's own lowest structures and states couldn't give. These are single points on ωB97X-D3(BJ)'s, so at least one of the two values is poor there. The singlet of CuF(OH)⁺ lies too close to its triplet to be sure of its spin.", "ωB97M-V": 11.13, "PBE0-D3(BJ)": 11.07, "r²SCAN-D4": 11.14, "CCSD(T)": 11.22}, {"member": "CuCl(OH) (X = Cl)", "note": "The methods disagree on the spin of CuCl(OH)⁺: the singlet is lower in B2GP-PLYP-D3(BJ), by up to 1.00 eV. The relaxed CuCl(OH)⁺ is taken as the triplet in every method. ωB97M-V is 0.38 eV from CCSD(T) for this value, so the main value is unsure. Its own record has more doubts.", "ωB97M-V": 10.72, "PBE0-D3(BJ)": 10.6, "r²SCAN-D4": 10.38}, {"member": "Cu(OH)2 (X = OH, hydroxo)", "ωB97M-V": 10.26, "PBE0-D3(BJ)": 10.16, "r²SCAN-D4": 10.0, "B2GP-PLYP-D3(BJ)": 9.83, "CCSD(T)": 10.4}, {"member": "Cu(OH)(Me-amd) (X = Me-amd, N,N'-dimethylacetamidinato)", "note": "The singlet of Cu(OH)(Me-amd)⁺ lies too close to its triplet to be sure of its spin.", "ωB97M-V": 7.5, "PBE0-D3(BJ)": 7.36, "r²SCAN-D4": 7.23, "B2GP-PLYP-D3(BJ)": 7.62}, {"member": "Cu(OH)(iPr-amd) (X = iPr-amd, N,N'-diisopropylacetamidinato)", "ωB97M-V": 7.3, "PBE0-D3(BJ)": 7.13, "r²SCAN-D4": 7.0, "B2GP-PLYP-D3(BJ)": 7.39}, {"member": "Cu(OH)(dmap) (X = dmap, 1-dimethylamino-2-propoxo)", "note": "In ωB97M-V the form found of Cu(OH)(dmap)⁺ lies 0.71 eV above Cu(OH) and dmap⁺ (rearranged), so it's at best metastable, and a loose complex of those would be lower. The singlet of Cu(OH)(dmap)⁺ lies too close to its triplet to be sure of its spin.", "ωB97M-V": 8.26, "PBE0-D3(BJ)": 8.07, "r²SCAN-D4": 7.82, "B2GP-PLYP-D3(BJ)": 8.42}]}, {"quantity": "the adiabatic electron affinity, in eV", "methods_and_checks": ["Single points in PySCF, in a triple-zeta basis with diffuse functions (quadruple zeta for CCSD(T)), on ωB97X-D3(BJ) structures, with a shared spin–orbit shift and, unless the value is vertical, zero-point energy. A member may never have been made. Each ion has the lowest form that any start reached. Other isomers weren't searched for, and may lie lower. The check that follows covers only the members that are marked as within it. On 36 measured adiabatic electron affinities of transition metals' compounds (mostly oxides and carbonyls, with only two halides), ωB97M-V is off by a mean of 0.20 eV (9.8%), which passes the limit of 12% that was set beforehand, as do its trends."], "members": [{"member": "CuCp(OH) (X = Cp)", "note": "CuCp(OH)⁻ has 1 stretched or broken Cu–C bond (3.11 Å). So this value isn't comparable with an intact ion's. The double hybrid lies 0.85 eV outside the other functionals' range for this value. Either side may be wrong, as where one determinant describes a species badly.", "ωB97M-V": 2.28, "PBE0-D3(BJ)": 2.15, "r²SCAN-D4": 2.02, "B2GP-PLYP-D3(BJ)": 3.13, "CCSD(T)": 2.4}, {"member": "CuF(OH) (X = F)", "note": "The double hybrid lies 0.74 eV outside the other functionals' range for this value. Either side may be wrong, as where one determinant describes a species badly.", "ωB97M-V": 2.96, "PBE0-D3(BJ)": 2.77, "r²SCAN-D4": 2.66, "B2GP-PLYP-D3(BJ)": 3.7, "CCSD(T)": 3.13}, {"member": "CuCl(OH) (X = Cl)", "note": "The double hybrid lies 0.76 eV outside the other functionals' range for this value. Either side may be wrong, as where one determinant describes a species badly.", "ωB97M-V": 3.33, "PBE0-D3(BJ)": 3.12, "r²SCAN-D4": 2.96, "B2GP-PLYP-D3(BJ)": 4.1, "CCSD(T)": 3.52}, {"member": "Cu(OH)2 (X = OH, hydroxo)", "note": "The double hybrid lies 0.77 eV outside the other functionals' range for this value. Either side may be wrong, as where one determinant describes a species badly.", "ωB97M-V": 2.53, "PBE0-D3(BJ)": 2.31, "r²SCAN-D4": 2.18, "B2GP-PLYP-D3(BJ)": 3.3, "CCSD(T)": 2.71}, {"member": "Cu(OH)(Me-amd) (X = Me-amd, N,N'-dimethylacetamidinato)", "note": "Cu(OH)(Me-amd)⁻ has 1 stretched or broken Cu–N bond (3.38 Å). So this value isn't comparable with an intact ion's. The double hybrid lies 0.67 eV outside the other functionals' range for this value. Either side may be wrong, as where one determinant describes a species badly.", "ωB97M-V": 2.1, "PBE0-D3(BJ)": 1.91, "r²SCAN-D4": 1.91, "B2GP-PLYP-D3(BJ)": 2.78}, {"member": "Cu(OH)(iPr-amd) (X = iPr-amd, N,N'-diisopropylacetamidinato)", "note": "Cu(OH)(iPr-amd)⁻ has 1 stretched or broken Cu–N bond (4.10 Å). So this value isn't comparable with an intact ion's. The double hybrid lies 0.68 eV outside the other functionals' range for this value. Either side may be wrong, as where one determinant describes a species badly.", "ωB97M-V": 2.28, "PBE0-D3(BJ)": 2.09, "r²SCAN-D4": 2.08, "B2GP-PLYP-D3(BJ)": 2.96}, {"member": "Cu(OH)(dmap) (X = dmap, 1-dimethylamino-2-propoxo)", "note": "Cu(OH)(dmap)⁻ has 1 stretched or broken Cu–N bond (4.85 Å). So this value isn't comparable with an intact ion's. The double hybrid lies 0.60 eV outside the other functionals' range for this value. Either side may be wrong, as where one determinant describes a species badly.", "ωB97M-V": 1.78, "PBE0-D3(BJ)": 1.61, "r²SCAN-D4": 1.56, "B2GP-PLYP-D3(BJ)": 2.38}], "agreement": {"margin": 0.05, "all methods": {"on_each_member's_sign": {"agree": 7, "disagree": 0}, "on_each_pair's_order": {"agree": 20, "disagree": 1}}, "PBE0-D3(BJ) against ωB97M-V": {"on_each_member's_sign": {"agree": 7, "disagree": 0}, "on_each_pair's_order": {"agree": 20, "disagree": 0, "too_close_to_tell": 1}, "mean_difference": -0.186, "mean_absolute_difference_as_percent_of_the_mean_size": 7.5, "mean_absolute_difference_in_changes_between_members_as_percent_of_their_mean_size": 5.3}, "r²SCAN-D4 against ωB97M-V": {"on_each_member's_sign": {"agree": 7, "disagree": 0}, "on_each_pair's_order": {"agree": 20, "disagree": 0, "too_close_to_tell": 1}, "mean_difference": -0.27, "mean_absolute_difference_as_percent_of_the_mean_size": 11.0, "mean_absolute_difference_in_changes_between_members_as_percent_of_their_mean_size": 13.9}, "B2GP-PLYP-D3(BJ) against ωB97M-V": {"on_each_member's_sign": {"agree": 7, "disagree": 0}, "on_each_pair's_order": {"agree": 20, "disagree": 0, "too_close_to_tell": 1}, "mean_difference": 0.727, "mean_absolute_difference_as_percent_of_the_mean_size": 29.5, "mean_absolute_difference_in_changes_between_members_as_percent_of_their_mean_size": 15.4}, "CCSD(T) against ωB97M-V": {"on_each_member's_sign": {"agree": 4, "disagree": 0}, "on_each_pair's_order": {"agree": 6, "disagree": 0}, "mean_difference": 0.165, "mean_absolute_difference_as_percent_of_the_mean_size": 5.9, "mean_absolute_difference_in_changes_between_members_as_percent_of_their_mean_size": 6.1}}}, {"quantity": "the peak of the total cross section for ionisation by electrons, in Å²", "methods_and_checks": ["The binary-encounter-Bethe (BEB) model, on PySCF's Hartree–Fock orbitals with its threshold moved to DFT's ionisation energy, or on G₀W₀'s levels from ωB97X-D3(BJ). Both have core potentials beyond Ne. On 1 measured peak cross section of a transition metal's compound, BEB on Hartree–Fock's levels is off by 0.30 Å² (2.0%), but that is too few to judge."], "members": [{"member": "CuCp(OH) (X = Cp)", "BEB on Hartree–Fock's levels": 14.4, "BEB on G₀W₀'s levels": 16.6}, {"member": "CuF(OH) (X = F)", "BEB on Hartree–Fock's levels": 5.61, "BEB on G₀W₀'s levels": 6.43}, {"member": "CuCl(OH) (X = Cl)", "BEB on Hartree–Fock's levels": 7.54, "BEB on G₀W₀'s levels": 8.29}, {"member": "Cu(OH)2 (X = OH, hydroxo)", "BEB on Hartree–Fock's levels": 6.27, "BEB on G₀W₀'s levels": 7.56}, {"member": "Cu(OH)(Me-amd) (X = Me-amd, N,N'-dimethylacetamidinato)", "BEB on Hartree–Fock's levels": 17.7, "BEB on G₀W₀'s levels": 20.3}, {"member": "Cu(OH)(iPr-amd) (X = iPr-amd, N,N'-diisopropylacetamidinato)", "BEB on Hartree–Fock's levels": 27.5, "BEB on G₀W₀'s levels": 30.8}, {"member": "Cu(OH)(dmap) (X = dmap, 1-dimethylamino-2-propoxo)", "BEB on Hartree–Fock's levels": 19.8, "BEB on G₀W₀'s levels": 22.5}], "agreement": {"BEB on G₀W₀'s levels against BEB on Hartree–Fock's levels": {"on_each_member's_sign": {"agree": 7, "disagree": 0}, "on_each_pair's_order": {"agree": 21, "disagree": 0}, "mean_difference": 1.95, "mean_absolute_difference_as_percent_of_the_mean_size": 13.8, "mean_absolute_difference_in_changes_between_members_as_percent_of_their_mean_size": 12.4}}}, {"quantity": "the mean static electronic polarisability, in Å³", "methods_and_checks": ["ωB97M-V without its VV10 term, in PySCF, with all electrons in x2c-TZVPPall and diffuse functions. The polarisability is the electronic part alone, from the dipole in small static fields. The check that follows covers only the members that are marked as within it. On 16 measured polarisabilities (of hydrides, halides, three metallocenes and OsO4), ωB97M-V is off by a mean of 0.31 Å³ (3.6%), which passes the limit of 6% that was set beforehand, as do its trends."], "members": [{"member": "CuCp(OH) (X = Cp)", "ωB97M-V": 13.4}, {"member": "CuF(OH) (X = F)", "ωB97M-V": 5.18}, {"member": "CuCl(OH) (X = Cl)", "ωB97M-V": 8.08}, {"member": "Cu(OH)2 (X = OH, hydroxo)", "ωB97M-V": 6.39}, {"member": "Cu(OH)(Me-amd) (X = Me-amd, N,N'-dimethylacetamidinato)", "ωB97M-V": 14.9}, {"member": "Cu(OH)(iPr-amd) (X = iPr-amd, N,N'-diisopropylacetamidinato)", "ωB97M-V": 22.2}, {"member": "Cu(OH)(dmap) (X = dmap, 1-dimethylamino-2-propoxo)", "ωB97M-V": 15.6}]}]}